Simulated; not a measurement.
{"formula": "CrMnIrGa", "space_group": "F-43m", "property": "magnetic ground state among collinear orders", "method": {"name": "r²SCAN", "program": "dft", "known_error": "On metals of V to Ni other than oxides and halides in our tests, it told rightly whether a magnet has a net moment or is an antiferromagnet in 82 of 96, made strong magnets' net moments 14% too large on average, and gave moments to 13 of 22 that have no magnetic order. Its competing phases and elements may have used one too. Put on one zero, their energies agreed within 0.13 meV per atom in nine of ten, but about one magnetic run in fifty ended in another state."}, "notes": ["The moments are spins alone, and a site's is that within a sphere whose radius is about 0.4 of its atom's shortest bond.", "The values with spin–orbit coupling rest on a further run, with no atom moved and the spins started along c. All the others leave it out.", "The polarisation is averaged over about 0.1 eV.", "Moments that are too large can reverse the polarisation's sign, as they do in iron.", "In our tests r²SCAN made most magnetic metals' net moments too large, a few by over half. A weak moment can be several times too large, and even a large one may not be real."], "caution": "Some of these results are doubtful; see the notes after them.", "structure": {"cell": {"a": 6.043}, "sites": [["Cr", "4a", 0, 0, 0], ["Mn", "4c", 0.25, 0.25, 0.25], ["Ir", "4b", 0.5, 0.5, 0.5], ["Ga", "4d", 0.75, 0.75, 0.75]], "relaxed_in": "r²SCAN", "starting_structure": "a calculated one from the Open Quantum Materials Database"}, "values": {"magnetic_order": "ferrimagnetic", "kind_of_order_is_decided_in_this_method": true, "net_moment_μB_per_formula_unit": 1.05, "magnetisation_T": 0.22, "site_moments_μB": {"Cr": -2.86, "Mn": 3.7, "Ir": 0.26, "Ga": 0.03}, "spin_polarisation_at_fermi_level_percent": 87, "with_spin_orbit": {"sizes_of_spin_moments_μB": {"Cr": 2.86, "Mn": 3.69, "Ir": 0.25}, "net_spin_moment_μB_per_formula_unit": 1.02}, "without_it_on_the_same_k_points": {"sizes_of_spin_moments_μB": {"Cr": 2.86, "Mn": 3.7, "Ir": 0.26}, "net_spin_moment_μB_per_formula_unit": 1.04}, "list_of_orders": [{"order": "the ground state's order (spins opposed in all of the Cr–Mn pairs at 2.64 Å, none of the Cr–Cr pairs at 4.31 Å and none of the Mn–Mn pairs at 4.31 Å)", "energy_meV_per_magnetic_atom": -321}, {"order": "spins opposed in 3/4 of the Cr–Mn pairs at 2.64 Å, half of the Cr–Cr pairs at 4.31 Å and half of the Mn–Mn pairs at 4.31 Å", "energy_meV_per_magnetic_atom": -208}, {"order": "spins opposed in 1/4 of the Cr–Mn pairs at 2.64 Å, half of the Cr–Cr pairs at 4.31 Å and half of the Mn–Mn pairs at 4.31 Å", "energy_meV_per_magnetic_atom": -168}, {"order": "parallel spins", "energy_meV_per_magnetic_atom": 0}]}, "ground_state": {"method": "r²SCAN", "program": "dft", "energy_above_hull_meV_per_atom": 0}, "notes_on_the_results": {"notes": ["By their coarse meshes of k-points, the list's energies can be several meV off.", "Spins are opposed in all of the Cr–Mn pairs at 2.62 Å.", "This is the lowest state found from seven collinear starts. The list's distances and energies, per Cr or Mn atom, are from rougher runs with fewer k-points, on the structure relaxed from parallel spins. With the two compared states relaxed and with the full k-points, this state lies 330 meV per Cr or Mn atom below parallel spins. The list leaves out further states, from −157 up."]}}